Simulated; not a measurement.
{"formula": "Cu2ScInO4", "space_group": "P-3m1", "property": "lattice thermal conductivity", "of": {"temperature_K": 600}, "method": {"name": "the phonons' Boltzmann equation with three-phonon, four-phonon and isotope scattering, and wave-like tunnelling between branches, on forces from r²SCAN", "program": "The DFT code, phono3py 4.13 and FourPhonon 1.3, with our own scripts for the force constants", "known_error": "In our test of r²SCAN near 300 K on 44 crystals that are bonded in three dimensions, it lay typically 13% above single crystals' measured values and 50% above polycrystals', and one in ten was off by a factor of 2."}, "notes": ["The crystal is taken as perfectly ordered, and any mixing of its elements on one kind of site, as in a solid solution, would usually lower the conductivity, and greatly if their masses differ widely.", "The conductivity is a mean over directions, for the perfect lattice as it is at 0 K, whether or not that survives to this temperature.", "The force constants were fitted to the forces in 108 randomly displaced supercells, with Born charges found by perturbation theory with r²SCAN.", "The strongest bonds set the cubic forces' share, which says little of a loosely held atom.", "The carriers' medians are weighted by the heat that each mode carries, and that of the free path needn't be the product of the other two. These medians follow whichever modes still carry the heat, so more scattering can raise them.", "Branches are counted from the lowest at each wavevector.", "The phonons' mesh has 1,445 wavevectors, and a listed mode's share of the heat is that of all its equivalent wavevectors together. The modes nearest Γ also stand for the longer waves that the mesh misses, so their shares, and those of the lowest frequencies, depend on the mesh. The four-phonon rates are sampled at random, so the lifetime and share of a mode that is scattered mostly that way can be far off.", "Tunnelling between branches is in the conductivity, and is left out of the shares of the heat and of the medians.", "An element's sites are numbered in the order in which the structure lists them.", "Wavevectors q are in the reciprocal axes of the conventional cell.", "The remaining notes are on the crystal's structure and ground state.", "r²SCAN binds monovalent Cu in oxides too weakly against divalent Cu and the metal, by about 0.1 eV for each Cu atom in our test against measurement. So it makes Cu₂O unstable against CuO and Cu, though the real one is stable.", "r²SCAN puts Cu's and Ag's filled d levels too high, so such a compound's gap is typically 0.8 to 1.5 eV too narrow, and can close."], "structure": {"cell": {"a": 3.26, "c": 11.46}, "sites": [["Cu", "2d", "1/3", "2/3", 0.2455], ["Sc", "1a", 0, 0, 0], ["In", "1b", 0, 0, 0.5], ["O", "2d", "1/3", "2/3", 0.0871], ["O", "2d", "1/3", "2/3", 0.4056]], "relaxed_in": "r²SCAN", "starting_structure": "a calculated one from the Open Quantum Materials Database"}, "values": {"conductivity_W_per_m_K": 10, "conductivity_by_axis_W_per_m_K": {"a": 8.9, "b": 8.9, "c": 12}, "isotopically_pure_conductivity_W_per_m_K": 10, "conductivity_in_100_nm_grains_W_per_m_K": 6.3, "conductivity_by_axis_within_one_100_nm_grain_W_per_m_K": {"a": 5.7, "b": 5.7, "c": 7.3}, "frequency_below_which_heat_is_carried_in_100_nm_grains_cm-1": {"50%": 84, "90%": 254}, "percent_of_heat_by_the_lowest_three_branches_in_100_nm_grains": 42, "lattice_thermal_diffusivity_mm2_per_s": 3.4, "isochoric_heat_capacity_MJ_per_m3_K": 2.94, "heat_carriers": {"median_free_path_nm": 59, "median_speed_km_per_s": 3.1, "median_lifetime_ps": 17, "percent_of_heat_capacity_that_carries_half_the_heat": 0.9}, "frequency_below_which_heat_is_carried_cm-1": {"50%": 61, "90%": 186}, "percent_of_heat_by_frequency_cm-1": {"0 to 50": 35, "50 to 100": 38, "100 to 150": 12, "150 to 200": 7, "200 to 250": 2, "250 to 300": 1, "over 300": 5}, "percent_of_heat_by_branch": {"1": 20, "2": 23, "3": 9, "4": 11, "5": 14, "6": 2, "7 to 24": 20}, "modes_that_carry_the_most_heat": [{"branch": 2, "at": "q = (1/17, 1/17, 1/5)", "equivalent_wavevectors": 12, "frequency_cm-1": 43, "speed_km_per_s": 4.3, "lifetime_ps": 41, "percent_of_heat": 3.3}, {"branch": 3, "at": "q = (1/17, 0, 0)", "equivalent_wavevectors": 6, "frequency_cm-1": 40, "speed_km_per_s": 5.3, "lifetime_ps": 31, "percent_of_heat": 2.7}, {"branch": 1, "at": "q = (1/17, 0, 0)", "equivalent_wavevectors": 6, "frequency_cm-1": 13, "speed_km_per_s": 1.9, "lifetime_ps": 230, "percent_of_heat": 2.7}, {"branch": 5, "at": "q = (0, 0, 1/5)", "equivalent_wavevectors": 2, "frequency_cm-1": 48, "speed_km_per_s": 8.1, "lifetime_ps": 39, "percent_of_heat": 2.4}, {"branch": 2, "at": "q = (1/17, 0, 0)", "equivalent_wavevectors": 6, "frequency_cm-1": 23, "speed_km_per_s": 3.1, "lifetime_ps": 75, "percent_of_heat": 2.3}, {"branch": 2, "at": "q = (1/17, 0, 1/5)", "equivalent_wavevectors": 6, "frequency_cm-1": 34, "speed_km_per_s": 3.6, "lifetime_ps": 62, "percent_of_heat": 2.1}, {"branch": 4, "at": "q = (0, 1/17, 1/5)", "equivalent_wavevectors": 6, "frequency_cm-1": 54, "speed_km_per_s": 5.8, "lifetime_ps": 24, "percent_of_heat": 2.1}, {"branch": 4, "at": "q = (1/17, 0, 1/5)", "equivalent_wavevectors": 6, "frequency_cm-1": 54, "speed_km_per_s": 5.7, "lifetime_ps": 24, "percent_of_heat": 2.1}], "heat_capacity_weighted_anharmonic_linewidth_percent_of_frequency": 3.0, "cubic_forces_at_classical_thermal_displacements_percent_of_harmonic": 28, "four_phonon_percent_of_heat_carrying_phonons_scattering": 18, "tunnelling_percent_of_conductivity": 3}, "ground_state": {"method": "r²SCAN", "program": "dft", "energy_above_hull_meV_per_atom": 19, "magnetic_order": "none"}, "notes_on_the_results": {"notes": ["The conductivity would be 23% higher without four-phonon scattering, and unchanged in the relaxation-time approximation.", "Our own correction for the longest sound waves, which phono3py's mesh samples poorly, gives 10% of the conductivity.", "The grains' walls are taken to scatter every phonon. The conductivity in grains includes 0.33 W/(m K) of tunnelling, which was calculated again with the walls' scattering added to the modes' widths. The values by axis within one grain include tunnelling.", "Tunnelling isn't calculated again for the mean values without four-phonon scattering and with one isotope of each element, but is held at 0.32 W/(m K).", "By the fitted force constants, the lowest optical mode at Γ is 46 cm⁻¹, moving the atoms mostly perpendicular to c, with 36% of its kinetic energy on In, 31% on Sc and 30% on O (21% on O1); and the lowest mode of the waves that double the cell, at A, is 25 cm⁻¹, moving the atoms mostly perpendicular to c, with 64% of its kinetic energy on In, 19% on Cu and 17% on O (17% on O2). Under 40 cm⁻¹ the fit can be off by tens of cm⁻¹, and can hide a weak instability. A mode can be low because its atoms are heavy, so these shares needn't show which atom is held most loosely.", "A separate calculation of its harmonic spectrum, by frozen waves, found no imaginary mode at its own wavevectors."]}, "run_times": {"this_property": ["Drawing of randomly displaced supercells: 2 s on 4 vCPUs (AMD EPYC).", "r²SCAN single point, 90 runs: from 12 s (24 atoms, 20 k-points) to 35 s (32 atoms, 18 k-points) on 4 vCPUs (AMD EPYC), summing to 33 min.", "r²SCAN single point, 22 runs (40 atoms): from 12 s (24 k-points) to 14 s (20 k-points) on 16 vCPUs (AMD EPYC), summing to 4.7 min.", "r²SCAN DFPT permittivity and Born charges with their ground state (8 atoms, 192 k-points, further k-points of its own for the field's response): 17 s on 16 vCPUs (AMD EPYC).", "phono3py and FourPhonon, phonon Boltzmann transport with three-phonon scattering and randomly sampled four-phonon processes, after a fit of force constants to given forces (8 atoms, 1,445 three-phonon q-points): 4.7 min on 16 vCPUs (AMD EPYC).", "Together these used 4.8 vCPU-hours."]}}